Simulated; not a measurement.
{"formula": "NaU2Se6", "space_group": "Immm", "property": "Bader charges", "method": {"name": "r²SCAN+rVV10, with Bader's analysis of the density", "program": "our DFT code", "known_error": "In our tests on over 100 crystals, our DFT code's and VASP's mean charges of an element differed by 0.01 e in the median, and by about 0.3 e at most, in perchlorates, where our DFT code's match a calculation with all the electrons."}, "notes": ["Sites are numbered by element in the order of the structure's list, and are given only where an element's atoms differ by 0.05 e or more.", "A Bader charge is not an oxidation state: in a salt it's usually smaller, and in an alloy it also counts how the atoms share the space.", "Our own script averages the atoms' charges, and gives any maximum of the density on a bond between two like atoms of a non-metal or metalloid to those atoms.", "Electrons between the atoms, as in an electride, count as an atom's unless the density has a maximum there.", "The values leave out spin–orbit coupling.", "The remaining notes are on the crystal's structure and ground state.", "A partly filled 5f shell has several states in r²SCAN, and a calculation can end in one that is up to 0.1 eV per atom above the lowest, with another gap and another ranking of the magnetic orders.", "The ground state's moments on uranium are the spins alone, without the orbital moments that spin–orbit coupling brings. The real moments on uranium, and their order, may be quite different, or they may vanish.", "r²SCAN puts the filled 5f levels of uranium too high and the empty ones too low, which can close a gap.", "r²SCAN+rVV10 can give a metal moments that are too large, or that the real one lacks, and can choose the wrong order."], "caution": "The crystal's structure or ground state is in some doubt; see the notes after the results.", "values": {"mean_charges_e": {"Na": 0.88, "U": 1.97, "Se": -0.8}, "charges_of_unlike_sites_e": {"Se1": -1.0, "Se2": -0.7}, "mean_basin_volumes_Å3": {"Na": 10.1, "U": 19.7, "Se": 29.7}}, "structure": {"cell": {"a": 4.033, "b": 5.519, "c": 20.512}, "sites": [["Na", "2a", 0, 0, 0], ["U", "4j", 0.5, 0, 0.3262], ["Se", "4i", 0, 0, 0.2261], ["Se", "8l", 0, 0.2453, 0.4058]], "relaxed_in": "r²SCAN+rVV10", "starting_structure": "a calculated one from the Open Quantum Materials Database"}, "ground_state": {"method": "r²SCAN+rVV10", "program": "our DFT code", "energy_above_hull_meV_per_atom": 7, "magnetic_order": "antiferromagnetic", "kind_of_order_is_decided_in_this_method": false}, "notes_on_the_results": {"notes": ["The remaining notes are on the crystal's structure and ground state.", "The magnetic order is undecided, since the lowest states are too close to rank with confidence.", "Spin–orbit coupling takes the ground state's density of states at the Fermi level from 0.12 to 0.20 per eV per atom."]}, "run_times": {"this_property": ["Our DFT code, r²SCAN+rVV10 single point with Bader charges (18 atoms, 256 k-points, spin-polarised): 3.1 min on 16 vCPUs (Intel Xeon)."]}}